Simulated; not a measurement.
{"formula": "SrGdCuSe3", "space_group": "Pnma", "property": "magnetic ground state among collinear orders", "method": {"name": "r²SCAN+rVV10", "program": "dft", "known_error": "On compounds whose moments are Gd's in our tests, it told rightly whether a magnet has a net moment or is an antiferromagnet in 74 of 88, and gave a net moment to 14 of the 68 antiferromagnets. Its competing phases and elements may have used any of our builds. Put on one zero, their energies agreed within 0.13 meV per atom in nine of ten, but about one magnetic run in fifty ended in another state."}, "notes": ["The moments are spins alone, and a site's is that within a sphere whose radius is about 0.4 of its atom's shortest bond.", "The gap in r²SCAN+rVV10 is typically 20 to 30% too narrow, by our tests."], "caution": "Some of these results are doubtful; see the notes after them.", "values": {"magnetic_order": "antiferromagnetic", "kind_of_order_is_decided_in_this_method": false, "net_moment_μB_per_formula_unit": 0.0, "site_moments_μB": {"Gd": [6.98, -6.98]}, "list_of_orders": [{"order": "spins opposed in all of the Gd–Gd pairs at 4.09 Å, all at 5.34 Å and half at 6.85 Å", "energy_meV_per_magnetic_atom": -0.6}, {"order": "the ground state's order (spins opposed in none of the Gd–Gd pairs at 4.09 Å, all at 5.34 Å and all at 6.85 Å)", "energy_meV_per_magnetic_atom": -0.6}, {"order": "spins opposed in none of the Gd–Gd pairs at 4.09 Å, all at 5.34 Å and none at 6.85 Å", "energy_meV_per_magnetic_atom": -0.5}, {"order": "spins opposed in all of the Gd–Gd pairs at 4.09 Å, half at 5.34 Å and half at 6.85 Å", "energy_meV_per_magnetic_atom": -0.5}, {"order": "parallel spins", "energy_meV_per_magnetic_atom": 0}]}, "structure": {"cell": {"a": 10.679, "b": 4.086, "c": 13.452}, "sites": [["Sr", "4c", 0.2278, 0.25, 0.0001], ["Gd", "4c", 0.4848, 0.25, 0.2429], ["Cu", "4c", 0.2623, 0.25, 0.7217], ["Se", "4c", 0.0874, 0.25, 0.6054], ["Se", "4c", 0.2383, 0.25, 0.328], ["Se", "4c", 0.4474, 0.25, 0.6144]], "relaxed_in": "r²SCAN+rVV10", "starting_structure": "a calculated one from the Materials Project"}, "ground_state": {"method": "r²SCAN+rVV10", "program": "dft", "energy_above_hull_meV_per_atom": 0}, "notes_on_the_results": {"notes": ["By their coarse meshes of k-points, the list's energies can be several meV off.", "The lowest orders that were compared lie within 1 meV per magnetic atom of each other, so in this method the crystal would order only below about 10 K, if at all, unless other pairs of spins couple more strongly.", "The magnetic order is undecided, since the lowest states are too close to rank with confidence. One of them has a net moment of 3.5 μB per formula unit, and the values are for another. Spins are parallel out to 4.09 Å, and opposed in all of the Gd–Gd pairs at 5.34 Å and in all at 6.73 Å. The spins form alternating (101) layers, 4.1 to 4.3 Å apart.", "This is the lowest state found from 13 collinear starts. The list's distances and energies, per Gd, are from rougher runs with fewer k-points, on the structure relaxed from parallel spins. With the full k-points, and relaxed only where that promised a gain, this state lies 0.5 meV per Gd below parallel spins. Relaxing this order promised next to no gain, so its structure is the one to which the parallel start relaxed. The gap depends on the order: in r²SCAN+rVV10 and on the same k-points, another state, with a net moment of 3.5 μB per formula unit, has a gap that is 0.12 eV narrower. In the rougher runs, an opposed order at −0.6 meV per Gd has a gap in r²SCAN+rVV10 that is 0.25 eV wider than parallel spins'. The list leaves out further states, from −0.4 up."]}}